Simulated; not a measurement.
{"formula": "SrRuP", "space_group": "P4/nmm", "property": "optical response and colour of a metal", "method": {"name": "r²SCAN+rVV10", "program": "dft", "known_error": "In our tests on 21 metals, its reflectance near 633 nm missed the measured one by 4 percentage points in the median, but by 19 to 28 in copper, TiN and AuAl₂, and in an earlier test by 38 in VN."}, "notes": ["The spectrum is that of independent particles, without local fields or spin–orbit coupling. The free electrons' damping isn't calculated, but taken as 0.1 eV. The transitions between bands are smeared by 0.1 eV, and their lifetimes, which would smooth peaks and dips, are left out.", "A reflectance is a flat surface's at normal incidence, and the colour is that of its mirror reflection in daylight. They and ε are means over polarisations. The film is free-standing and has that mean ε, and the sunlight is AM1.5G. The sphere is far smaller than the wavelength, and a value for a range is a mean over photon energy. The dip is the lowest clear local minimum from 390 to 750 nm, and its place is only rough.", "Local fields would change ε most for light polarised perpendicular to its layers.", "The lowest plasmon is taken as the first energy at which ε₁ rises through zero with an ε₂ under 2, or under 5 if that zero is sharp. The strongest peak of energy loss can lie far higher. Over 8 eV ε₁ often grazes zero, so the plasmon can be many eV wide, and another zero could have counted. Its energy hasn't been tested against measurement."], "values": {"unscreened_plasma_energy_of_free_electrons_eV": 2.79, "least_unscreened_plasma_energy_over_polarisations_eV": 2.1, "polarisation_of_plasmon_and_onset": "across c", "lowest_plasmon_eV": 9.67, "interband_onset_eV": null, "reflectance_percent": {"450 nm": 31, "550 nm": 41, "633 nm": 43, "650 nm": 42}, "permittivity_at_633_nm": {"ε1": 2.2, "ε2": 12}, "dip_in_reflectance": {"wavelength_nm": 470, "reflectance_percent": 28}, "interband_ε2": {"0.5 eV": 9.1, "0.75 eV": 15, "1 eV": 24, "1.25 eV": 22, "1.5 eV": 13, "2 eV": 12, "3 eV": 7.6, "5 eV": 5.8}, "colour_CIELAB": {"L*": 70, "a*": 0, "b*": 13, "C*": 13}, "sunlight_absorbed_by_an_opaque_piece_percent": 55, "daylight_through_a_10_nm_film_percent": 41, "width_of_hyperbolic_range_eV": 0.0, "absorption_of_a_small_sphere_in_water_um2_per_um3": {"400 to 700 nm": 22, "700 to 1350 nm": 8.1}, "mean_interband_ε2_from_800_to_2500_nm": 18}, "structure": {"origin_choice": 2, "cell": {"a": 4.008, "c": 8.976}, "sites": [["Sr", "2c", 0.25, 0.25, 0.298], ["Ru", "2a", 0.75, 0.25, 0], ["P", "2c", 0.25, 0.25, 0.8686]], "relaxed_in": "r²SCAN+rVV10", "starting_structure": "a calculated one, made by putting other elements into a structure from the Materials Project or the Crystallography Open Database and relaxing it with the learned potential PET-OMat"}, "ground_state": {"method": "r²SCAN+rVV10", "program": "dft", "energy_above_hull_meV_per_atom": 25, "magnetic_order": "none"}, "notes_on_the_results": {"notes": ["The free electrons' plasma energy is 2.79 eV (3.1 across c and 2.1 along c). The plasmon is given for light polarised across c, where the crystal conducts best. That polarisation's ε₁ first rises through zero at 0.62 eV, but with an ε₂ of 11 that is too damped to count as a plasmon. The lowest zero that is sharp, or has little loss, is the plasmon at 9.67 eV. By axis, the lowest plasmons are: none under 8 eV (a zero at 0.62 eV is too damped) across c and 2.51 eV (a zero at 0.39 eV is too damped) along c.", "Up to 8 eV, the mean ε₂ of the transitions between bands has local peaks of 24 at 1.0 eV, 11 at 3.4 eV and 5.8 at 6.0 eV. For light polarised across c, the ε₂ of the transitions between bands is already over 1 at 0.3 eV, the lowest energy that is looked at, so no onset is given. A clear window, in which it stays under 1 just above the plasmon, is looked for only where the plasmon lies under 5 eV.", "At 633 nm, by axis, ε is 3.5 + 14i across c and −0.41 + 7.4i along c. Depending on the polarisation, it reflects 45% across c and 39% along c, a contrast of 6 points.", "Between 0.5 and 5 eV, a small sphere of it in water absorbs with its most prominent peak at 4.17 eV, where its cross-section for each volume is 51 μm² per μm³ and ε is −0.77 + 5.1i for the polarisation that absorbs most. The sphere's plasmon needs ε₁ near −3.5 and a small ε₂.", "From 1.13 eV to 2.51 eV, ε₁ is negative for one polarisation and positive for another, and that is the widest of several such stretches. But to count as hyperbolic it has to be larger in size than ε₂ in both, and no such range is 0.05 eV wide. Within that stretch it comes nearest at 1.27 eV, where ε is 6.9 + 21i across c and −8.5 + 24i along c."]}, "run_times": {"this_property": ["r²SCAN+rVV10 single point with independent-particle optics (6 atoms, 432 k-points, 93 bands, k·p interpolation between the k-points): 53 s on 4 vCPUs (AMD EPYC)."]}}